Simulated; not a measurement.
{"formula": "Sr2PdAgIn4", "space_group": "Amm2", "property": "plasma frequency and Fermi velocity", "method": {"name": "r²SCAN", "program": "The DFT code and BoltzTraP2 26.3.1", "known_error": "In our tests on 28 metals, its plasma frequencies missed the measured ones by 13% in the median and were mostly too high, most of all in the magnets Fe and FeSn, at 1.7 and 2.6 times the measured."}, "notes": ["BoltzTraP2 interpolated the bands from 3276 irreducible k-points. The sums over the Fermi surface are at 300 K, without spin–orbit coupling. The plasma frequency is Drude's, unscreened. All electrons are taken to have one mean free path λ, which isn't calculated. Correlations that make electrons heavier are left out."], "structure": {"cell": {"a": 7.871, "b": 4.626, "c": 11.184}, "sites": [["Sr", "2a", 0, 0, 0], ["Sr", "2b", 0.5, 0, 0.1272], ["Pd", "2a", 0, 0, 0.2792], ["Ag", "2b", 0.5, 0, 0.8433], ["In", "4c", 0.1904, 0, 0.7115], ["In", "4c", 0.2997, 0, 0.4135]], "relaxed_in": "r²SCAN", "starting_structure": "a calculated one from the Open Quantum Materials Database"}, "values": {"plasma_frequency_eV": 4.2, "rms_fermi_velocity_1e5_m_per_s": 6.61, "resistivity_times_mean_free_path_1e-16_ohm_m2": 19.8, "lowest_plasma_frequency_eV": 3.93, "highest_plasma_frequency_eV": 4.41, "resistivity_times_mean_free_path_along_best_axis_1e-16_ohm_m2": 17.8, "resistivity_times_mean_free_path_along_worst_axis_1e-16_ohm_m2": 21.9}, "ground_state": {"method": "r²SCAN", "program": "dft", "energy_above_hull_meV_per_atom": 18, "magnetic_order": "none"}, "notes_on_the_results": {"notes": ["The plasma frequency is 4.41 eV along b, 4.25 along a and 3.93 along c, with a root mean square of 4.20. On their own k-mesh, these sums have 0.39 states per eV and atom at the Fermi level.", "The resistivity times λ is 17.8 × 10⁻¹⁶ Ω m² along b, 20.1 along a and 21.9 along c, with a harmonic mean of 19.8."]}, "run_times": {"this_property": ["r²SCAN single point with band energies (8 atoms, 240 k-points, bands at 75 k-points): 37 s on 4 vCPUs (AMD EPYC).", "r²SCAN single point with band energies, 9 runs (8 atoms, 240 k-points): from 25 s (bands at 172 k-points) to 86 s (bands at 1,638 k-points) on 16 vCPUs (AMD EPYC), summing to 6.7 min.", "BoltzTraP2, band interpolation and Boltzmann transport, 4 runs (8 atoms, 6 bands): from 5 s (75 irreducible k-points) to 15 s (1,145 irreducible k-points) on 4 vCPUs, summing to 32 s.", "BoltzTraP2, band interpolation and Boltzmann transport (8 atoms, 6 bands, 3,276 irreducible k-points): 37 s on 32 vCPUs (Intel Xeon).", "Together these used 2.2 vCPU-hours."]}}